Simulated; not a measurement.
{"formula": "CsMgMoCl6", "space_group": "P312", "property": "band gap", "method": {"name": "HSE06, without phonons or spin–orbit coupling", "program": "dft", "known_error": "In our one test on a magnet of a 4d or 5d metal HSE06's gap was about 2 eV wider than the measured one, and in 44 magnetic insulators of 3d metals it missed by 0.7 eV on average."}, "notes": ["The least direct gap is taken within one spin.", "HSE06's band edges were sought on its k-mesh, at points where the ground state's bands lie at or near their edges, and where its own levels pointed to a narrower gap. So a place that symmetry doesn't fix is usually taken from those bands, and is only rough.", "Excitations within a partly filled d shell can absorb light far below this gap.", "An atomic sphere holds only a third to three quarters of a 4d or 5d ion's spin.", "Coordinates of k are in the reciprocal axes of the conventional cell.", "The remaining notes are on the crystal's structure and ground state.", "r²SCAN+U+rVV10 can choose the wrong magnetic order, or give one to a crystal that really has none."], "caution": "The crystal's structure or ground state is in some doubt; see the notes after the results.", "structure": {"cell": {"a": 6.4, "c": 7.844}, "sites": [["Cs", "1a", 0, 0, 0], ["Mg", "1d", "1/3", "2/3", 0.5], ["Mo", "1f", "2/3", "1/3", 0.5], ["Cl", "6l", 0.364, 0.0028, 0.68]], "relaxed_in": "r²SCAN+U+rVV10 (U = 2.7 eV on Mo)", "starting_structure": "a calculated one from the Alexandria database"}, "values": {"band_gap_eV": 3.72, "gap_type": "between opposite spins", "valence_top_at": "M", "conduction_bottom_at": "near k = (0.33, 0.33, 0.33)", "least_direct_gap_eV": 4.12, "least_direct_gap_at": "near k = (0.5, −0.25, 0.25)", "sizes_of_the_largest_moments_within_atomic_spheres_μB": {"Mo": 2.12}}, "ground_state": {"method": "r²SCAN+U+rVV10", "program": "dft", "energy_above_hull_meV_per_atom": 29, "band_gap_eV": 3.89, "magnetic_order": "ferromagnetic", "kind_of_order_is_decided_in_this_method": false}, "notes_on_the_results": {"notes": ["The valence top is in the majority spin, and the conduction bottom in the other.", "The remaining notes are on the crystal's structure and ground state.", "The magnetic order is undecided, since the lowest states are too close to rank with confidence.", "The gap depends on the order: in r²SCAN+U+rVV10 and on the same k-points, another state, with opposed spins and no net moment, has a gap that is 0.10 eV wider.", "The gap in r²SCAN+U+rVV10 may be too narrow, but a U on Mo or W can also open a gap in a crystal that is really a metal."]}, "run_times": {"this_property": ["HSE06 single point with band energies (9 atoms, 3×3×3 k-mesh, bands at 5 k-points, spin-polarised): 57 s on 16 vCPUs (Intel Xeon).", "PBEsol+U single point (9 atoms, 12 k-points, spin-polarised): 15 s on 4 vCPUs (Intel Xeon).", "HSE06 single point (9 atoms, 3×3×3 k-mesh, spin-polarised): 22 s on 16 vCPUs (Intel Xeon).", "Together these used 22 vCPU-minutes."]}}